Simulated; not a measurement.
{"material": "Fm-3m TaN(100) on Fd-3m ScNi₂(100)", "family": "joints between two conductors", "design": {"substrate": "ScNi2", "film": "TaN Fm-3m", "fit": 1}, "method": "One abrupt interface between two stoichiometric slabs in vacuum, at 0 K, with the film strained to the substrate. Indices are on the axes of each space group's standard setting. Each crystal was relaxed beforehand in r²SCAN+rVV10 in VASP. The learned potential PET-MAD ranked its faces and endings, and with D3 chose the arrangement, and but for magnetic metals and some other magnets set the film's thinning and inner displacements and each slab's far face, which DFT holds as they are. r²SCAN+rVV10 in our DFT code (PAW, 480 eV, dipole correction) relaxed up to 6 Å on each side of the interface, and the same atoms of each slab alone, for up to three pairs of endings. The values are those of the pair with the highest work of separation less the cost of its two cuts, which is the potential's less what the bare slabs gain in DFT.", "check_against_measurements": {"summary": "The works were compared with published values for 30 pairs. The 6 pairs of solid elements, whose values rest on estimated surface energies, were 0.27 J/m² off (root mean square), but the 24 of a metal on a carbide, nitride or boride, mostly measured as liquid drops and then raised by 28% (the median by which the solid metals' calculated surface energies exceed their liquids' measured surface tensions), were 1.3 J/m² too high on average, and their differences hardly beat predicting none (1.15 against 1.26 J/m²). The work functions of 41 faces, nearly all of elements, were 0.31 eV off, and 0.11 eV too low on average. Works between other compounds, and the distance, are unchecked. About a fifth of the library was added after this comparison: most of its magnets, ordered alloys and semimetals, every crystal of over 24 atoms, and those with Pr, Nd or a noble gas.", "properties": {"work of separation": {"bar": "missed, with an error in a change of 1.18 J/m², against a bar of 0.45 and 1.44 for predicting no change", "least_change_taken_as_resolved": "1.45 J/m²"}, "contact potential": {"bar": "missed, with an error in a change of 0.41 eV, against a bar of 0.30 and 0.82 for predicting no change", "least_change_taken_as_resolved": "0.45 eV"}}}, "warnings": ["Nothing tests how far the two crystals would react in time, or whether this interface could be grown. Other faces, endings or oxygen contents can give very different values."], "caution": "Some of these results are doubtful; see the notes after them.", "substrate": {"formula": "ScNi2", "space_group": "Fd-3m", "lattice_lengths_A": [6.838, 6.838, 6.838], "face": "(100)", "cells_in_the_ending": 1, "outer_planes_before_relaxing": "Ni, Sc at 0.9 Å, Ni₂ at 1.7 Å, Sc at 2.6 Å (the cut goes through a plane of Ni₂, and leaves it partly filled, with Ni)", "on_the_relaxed_bare_face": "each element's outermost atom lies at a depth of 0.0 Å for Ni and 0.5 Å for Sc", "bare_work_function_eV": 3.86}, "film": {"formula": "TaN", "space_group": "Fm-3m", "lattice_lengths_A": [4.389, 4.389, 4.389], "face": "(100)", "cells_in_the_ending": 1, "outer_planes_before_relaxing": "TaN, TaN at 2.2 Å", "on_the_relaxed_bare_face": "each element's outermost atom lies at a depth of 0.0 Å for N and 0.4 Å for Ta", "note": "The lattice lengths are the unstrained crystal's, and the bare levels the strained film's.", "bare_work_function_eV": 3.16}, "fit": "5 cells of TaN(100) on 2 of ScNi₂(100), with [031] along [001], in 46.8 Å² and 102 atoms; the film is strained by −1.5% and −1.5% in the plane and +1.0% along its normal", "values": {"work_of_separation_J_per_m2": 3.06, "shortest_distance_across_A": 1.87, "contact_potential_eV": -0.71}, "standard_errors": {}, "definitions": {"work_of_separation_J_per_m2": "The energy to part the interface into two relaxed slabs, with the film still strained.", "shortest_distance_across_A": "The shortest distance between an atom of the substrate and one of the film.", "contact_potential_eV": "The film's work function less the substrate's, on the bare faces that join."}, "search": ["the learned potential PET-MAD, with D3's dispersion, relaxed 30 placings of 3 pairs of endings, and has a work of separation of 2.85 J/m² for this one", "ScNi₂ ends, before relaxing and in one cell of its face, in Ni, Sc at 0.9 Å, Ni₂ at 1.7 Å, Sc at 2.6 Å (the cut goes through a plane of Ni₂, and leaves it partly filled, with Ni)", "TaN ends, before relaxing and in one cell of its face, in TaN, TaN at 2.2 Å"], "other_endings": ["in the same DFT with ScNi₂ ending in Ni₂, Sc at 0.9 Å, Ni₂ at 1.7 Å, Sc at 2.6 Å, which ranks 0.19 J/m² behind: contact potential −1.16 eV and work of separation 2.64 J/m², with a bare work function of 4.32 eV for ScNi₂ and N–Ni nearest across (its joined cell's furthest atom, of Sc, moved 0.73 Å)", "in the same DFT with ScNi₂ ending in Sc, Ni₂ at 0.9 Å, Sc at 1.7 Å, Ni₂ at 2.6 Å, which ranks 0.24 J/m² behind: contact potential −0.20 eV and work of separation 2.59 J/m², with a bare work function of 3.36 eV for ScNi₂ and N–Ni nearest across (its joined cell's furthest atom, of Ta, moved 0.92 Å)"], "bonding": "shortest distance across 1.87 Å (N–Ni, the film's atom first); contacts within 1.17 times their covalent radii and 0.7 Å of both atoms' shortest: N–Ni 6.4 per nm² at 1.87–1.95 Å, N–Sc 6.4 per nm² at 2.19–2.61 Å, Ta–Ni 4.3 per nm² at 2.56–3.30 Å, Ta–Sc 2.1 per nm² at 2.85 Å", "structure": {"cell_A": [[4.835, 4.835, 0.0], [-4.835, 4.835, 0.0], [0.0, 0.0, 38.4]], "symbols": "Ni Sc Ni Ni Sc Ni Ni Sc Ni Ni Sc Ni Ni Sc Ni Ni Sc Ni Ni Sc Ni Ni Sc Ni Ni Sc Ni Ni Sc Ni Ni Sc Ni Ni Sc Ni Ni Sc Ni Ni Sc Ni Ta N Ta N Ta N Ta N Ta N Ta N Ta N Ta N Ta N Ta N Ta N Ta N Ta N Ta N Ta N Ta N Ta N Ta N Ta N Ta N Ta N Ta N Ta N Ta N Ta N Ta N Ta N Ta N Ta N Ta N", "substrate_atoms": 42, "positions_from_the_learned_potential_A": [[-0.0, 3.24, 6.99], [-2.42, 7.18, 7.45], [-1.18, 4.84, 8.31], [-3.66, 4.84, 8.3], [-0.0, 2.35, 9.2], [-2.42, 6.05, 9.97], [2.41, 3.64, 9.97], [-0.0, 9.64, 10.85], [1.21, 2.42, 11.7], [-1.22, 7.25, 11.69], [-2.42, 4.84, 12.54], [-0.01, 3.62, 13.35], [-0.03, 1.21, 13.38], [2.43, 2.45, 14.26], [-1.19, 4.82, 15.04], [-3.6, 4.93, 15.08], [-0.07, 2.43, 15.81], [-2.19, 6.13, 16.76], [2.55, 3.77, 17.12], [-4.26, 5.21, 17.68], [0.84, 7.42, 18.29], [-0.0, 8.08, 6.99], [2.42, 7.18, 7.45], [3.65, 4.84, 8.31], [1.18, 4.84, 8.3], [-0.0, 7.18, 9.2], [2.42, 6.05, 9.97], [-2.42, 3.64, 9.97], [-0.0, 4.81, 10.85], [1.21, 7.25, 11.7], [-1.22, 2.42, 11.69], [2.42, 4.84, 12.54], [0.0, 8.47, 13.41], [0.02, 6.03, 13.39], [2.34, 7.25, 14.23], [3.61, 4.85, 15.14], [1.21, 4.72, 15.09], [-0.05, 7.35, 15.98], [2.22, 6.12, 16.64], [-2.4, 3.67, 16.78], [-0.03, 4.66, 17.66], [-1.35, 2.18, 18.29], [-0.62, 4.72, 31.03], [-1.59, 6.66, 31.41], [-1.56, 6.68, 29.1], [-0.6, 4.74, 28.83], [-0.63, 4.73, 26.59], [-1.6, 6.66, 26.85], [-1.58, 6.63, 24.62], [-0.63, 4.7, 24.29], [-0.65, 4.74, 22.05], [-1.5, 6.67, 22.47], [-1.79, 6.71, 19.25], [-0.63, 4.81, 19.84], [2.28, 3.76, 31.03], [1.31, 5.69, 31.41], [1.34, 5.71, 29.1], [2.3, 3.78, 28.83], [2.27, 3.76, 26.59], [1.3, 5.69, 26.85], [1.31, 5.65, 24.62], [2.33, 3.75, 24.3], [2.31, 3.7, 22.09], [1.28, 5.66, 22.37], [1.32, 5.6, 20.11], [2.02, 3.89, 18.95], [-1.59, 1.82, 31.03], [-2.56, 3.76, 31.41], [-2.53, 3.78, 29.1], [-1.56, 1.84, 28.83], [-1.59, 1.83, 26.59], [-2.57, 3.76, 26.85], [-2.57, 3.8, 24.61], [-1.6, 1.84, 24.33], [-1.64, 1.78, 22.14], [-2.56, 3.75, 22.29], [-2.48, 3.88, 19.99], [-1.54, 1.8, 20.1], [-3.52, 5.69, 31.03], [0.35, 2.79, 31.41], [0.37, 2.81, 29.1], [-3.5, 5.71, 28.83], [-3.53, 5.69, 26.59], [0.33, 2.79, 26.85], [0.38, 2.79, 24.6], [-3.51, 5.72, 24.24], [-3.37, 5.78, 21.98], [0.29, 2.78, 22.33], [0.48, 2.79, 20.06], [-3.69, 5.59, 19.83], [0.34, 7.62, 31.03], [4.21, 4.72, 31.41], [4.24, 4.74, 29.1], [0.37, 7.64, 28.83], [0.34, 7.63, 26.59], [4.2, 4.72, 26.85], [4.26, 4.74, 24.61], [0.36, 7.61, 24.34], [0.34, 7.64, 22.13], [4.31, 4.77, 22.25], [3.86, 4.48, 19.94], [0.21, 7.53, 20.07]], "relaxed_positions_A": [[-0.0, 3.24, 6.99], [-2.42, 7.18, 7.45], [-1.18, 4.84, 8.31], [-3.66, 4.84, 8.3], [-0.0, 2.35, 9.2], [-2.42, 6.05, 9.97], [2.41, 3.64, 9.97], [-0.0, 9.64, 10.85], [1.21, 2.42, 11.7], [-1.22, 7.25, 11.69], [-2.42, 4.84, 12.54], [-0.02, 3.62, 13.36], [-0.03, 1.21, 13.38], [2.42, 2.44, 14.29], [-1.19, 4.84, 15.04], [-3.6, 4.91, 15.08], [-0.08, 2.42, 15.82], [-2.2, 6.14, 16.79], [2.54, 3.76, 17.15], [-4.24, 5.19, 17.72], [0.89, 7.41, 18.31], [-0.0, 8.08, 6.99], [2.42, 7.18, 7.45], [3.65, 4.84, 8.31], [1.18, 4.84, 8.3], [-0.0, 7.18, 9.2], [2.42, 6.05, 9.97], [-2.42, 3.64, 9.97], [-0.0, 4.81, 10.85], [1.21, 7.25, 11.7], [-1.22, 2.42, 11.69], [2.42, 4.84, 12.54], [-0.01, 8.47, 13.41], [0.02, 6.04, 13.4], [2.33, 7.26, 14.25], [3.6, 4.84, 15.14], [1.2, 4.72, 15.1], [-0.06, 7.37, 16.0], [2.22, 6.12, 16.64], [-2.38, 3.67, 16.76], [-0.05, 4.68, 17.69], [-1.38, 2.19, 18.32], [-0.63, 4.71, 31.14], [-1.6, 6.64, 31.52], [-1.57, 6.66, 29.21], [-0.6, 4.73, 28.94], [-0.64, 4.71, 26.7], [-1.61, 6.64, 26.96], [-1.58, 6.65, 24.7], [-0.61, 4.7, 24.29], [-0.64, 4.73, 22.05], [-1.53, 6.66, 22.54], [-1.8, 6.77, 19.24], [-0.61, 4.85, 19.8], [2.27, 3.74, 31.14], [1.3, 5.67, 31.52], [1.33, 5.69, 29.21], [2.3, 3.76, 28.94], [2.27, 3.74, 26.7], [1.29, 5.68, 26.96], [1.3, 5.66, 24.73], [2.32, 3.78, 24.32], [2.31, 3.68, 22.12], [1.29, 5.7, 22.37], [1.35, 5.58, 20.16], [2.05, 3.88, 19.03], [-1.6, 1.81, 31.14], [-2.56, 3.74, 31.52], [-2.54, 3.76, 29.21], [-1.57, 1.83, 28.94], [-1.6, 1.81, 26.7], [-2.57, 3.74, 26.96], [-2.55, 3.8, 24.72], [-1.6, 1.84, 24.38], [-1.58, 1.75, 22.2], [-2.56, 3.71, 22.32], [-2.45, 3.89, 20.06], [-1.54, 1.8, 20.14], [-3.53, 5.67, 31.14], [0.34, 2.77, 31.52], [0.36, 2.79, 29.21], [-3.51, 5.69, 28.94], [-3.54, 5.68, 26.7], [0.33, 2.77, 26.96], [0.38, 2.78, 24.7], [-3.52, 5.69, 24.22], [-3.37, 5.75, 21.99], [0.31, 2.78, 22.36], [0.47, 2.79, 20.08], [-3.68, 5.59, 19.83], [0.34, 7.61, 31.14], [4.21, 4.71, 31.52], [4.23, 4.73, 29.21], [0.36, 7.63, 28.94], [0.33, 7.61, 26.7], [4.19, 4.71, 26.96], [4.27, 4.75, 24.71], [0.37, 7.61, 24.37], [0.3, 7.67, 22.16], [4.29, 4.77, 22.34], [3.9, 4.47, 20.01], [0.3, 7.54, 20.09]], "largest_force_eV_per_A": 0.075}, "notes_on_the_results": {"warnings": ["The joined cell has rearranged, moving an atom of Ni in ScNi₂ by 2.1 Å and an atom of N in TaN by 1.2 Å, and another search could end elsewhere.", "Alone, the slab of ScNi₂ has rearranged, moving an atom of Ni by 2.3 Å, much as in the joined cell. Its bare levels are that slab's, and the work is measured against it."]}, "run_times": ["structure search with the learned potential PET-MAD and D3 (102 atoms): 182 s on 16 vCPUs (AMD EPYC).", "r²SCAN+rVV10 relaxation of a slab in our DFT code, 7 runs (42 to 102 atoms): 48 to 966 s each on 16 vCPUs (Intel Xeon).", "r²SCAN+rVV10 single point of a slab in our DFT code, 7 runs (42 to 102 atoms): 86 to 718 s each on 16 vCPUs (AMD EPYC, Intel Xeon)."]}